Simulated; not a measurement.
{"formula": "BaBi4O6Br2", "space_group": "I4/mmm", "property": "Seebeck coefficient against doping and temperature", "of": {"carriers": "electrons"}, "method": {"name": "Boltzmann equation at a constant relaxation time, on HSE06's bands with spin–orbit coupling, as our own script fitted them to its levels and r²SCAN's", "program": "The DFT code and BoltzTraP2 26.3.1", "known_error": "In our tests on five undoped semimetals at 300 K, it had the wrong sign in two, and missed the measured coefficients by 8 to 79 μV/K, while it gave another, Fe₂VAl, a false gap of about 1 eV. In later tests with the DFT code on ScAs and WSi₂, whose bands overlap by over 1 eV, it had the right signs, and missed their small coefficients by up to 7 μV/K. Our only test on a doped crystal whose bands overlap by over 0.1 eV in r²SCAN was Cu₃SbSe₄, which is really a semiconductor, and there it missed measured coefficients by up to 370 μV/K."}, "notes": ["BoltzTraP2 interpolated the bands from 112 k-points that symmetry leaves distinct, and misses further points near the edges by about 1 meV.", "The undoped values hang on the gap, and the coefficient above all on the assumption that electrons and holes have the same relaxation time.", "Each mass is that of one parabolic band with as many electrons and the same conductivity or Seebeck coefficient. Those are of the electrons alone, and count the undoped crystal's own among them.", "While one sign of carrier conducts, the coefficient depends on how the relaxation time changes with energy, and not on its length. The second set of values has scattering in proportion to the density of states, which in doped crystals missed measurements by more, nearly always falling short, and sometimes had the wrong sign.", "Doping only moves the Fermi level in the static crystal's bands, which is crude at 10²¹ per cm³. Phonon drag and polarons are left out, and whether the crystal can be so doped or so heated isn't calculated."], "caution": "Some of these results are doubtful; see the notes after them.", "structure": {"cell": {"a": 3.965, "c": 32.34}, "sites": [["Ba", "2a", 0, 0, 0], ["Bi", "4e", 0, 0, 0.2878], ["Bi", "4e", 0, 0, 0.4146], ["O", "4d", 0, 0.5, 0.25], ["O", "8g", 0, 0.5, 0.0568], ["Br", "4e", 0, 0, 0.1643]], "relaxed_in": "r²SCAN+rVV10", "starting_structure": "a calculated one from the Materials Project"}, "values": {"net_doping_per_cm3": [1e+18, 1e+19, 1e+20, 1e+21], "seebeck_coefficient_microvolt_per_K": {"300 K": [-110, -141, -51, null], "600 K": [-82, -93, -98, null], "900 K": [-77, -82, -103, null]}, "seebeck_coefficient_with_scattering_by_density_of_states_microvolt_per_K": {"300 K": [-159, -134, -21, null], "600 K": [-129, -122, -53, null], "900 K": [-103, -100, -72, null]}, "seebeck_coefficient_by_axis_microvolt_per_K": {"a": {"300 K": [-108, -142, -52, null], "600 K": [-81, -93, -99, null], "900 K": [-77, -82, -104, null]}, "c": {"300 K": [-158, -111, -16, null], "600 K": [-91, -84, -38, null], "900 K": [-65, -63, -44, null]}}, "conductivity_over_relaxation_time_1e18_per_ohm_m_s": {"300 K": [0.71, 1.1, 7.1, null], "600 K": [2.8, 3.0, 7.0, null], "900 K": [5.9, 6.1, 8.5, null]}, "conductivity_over_relaxation_time_by_axis_1e18_per_ohm_m_s": {"a": {"300 K": [1.0, 1.6, 10, null], "600 K": [4.2, 4.5, 10, null], "900 K": [8.7, 9.0, 13, null]}, "c": {"300 K": [0.086, 0.13, 0.26, null], "600 K": [0.16, 0.17, 0.26, null], "900 K": [0.21, 0.21, 0.26, null]}}, "undoped_seebeck_coefficient_microvolt_per_K": {"300 K": -100, "600 K": -80, "900 K": -77}, "undoped_seebeck_coefficient_with_scattering_by_density_of_states_microvolt_per_K": {"300 K": -161, "600 K": -130, "900 K": -104}, "undoped_seebeck_coefficient_by_axis_microvolt_per_K": {"a": {"300 K": -98, "600 K": -80, "900 K": -77}, "c": {"300 K": -163, "600 K": -91, "900 K": -65}}, "undoped_conductivity_over_relaxation_time_1e18_per_ohm_m_s": {"300 K": 0.68, "600 K": 2.8, "900 K": 5.9}, "undoped_conductivity_over_relaxation_time_by_axis_1e18_per_ohm_m_s": {"a": {"300 K": 0.98, "600 K": 4.1, "900 K": 8.7}, "c": {"300 K": 0.081, "600 K": 0.16, "900 K": 0.21}}, "undoped_carriers_of_each_sign_per_cm3": {"300 K": 6.7e+18, "600 K": 3.2e+19, "900 K": 7.5e+19}, "fermi_level_above_the_conduction_band_bottom_eV": {"300 K": [0.01, 0.03, 0.18, null], "600 K": [0.05, 0.06, 0.17, null], "900 K": [0.1, 0.11, 0.17, null]}, "conductivity_mass_in_electron_masses": {"300 K": [0.35, 0.35, 0.4, null], "600 K": [0.39, 0.39, 0.42, null], "900 K": [0.43, 0.43, 0.45, null]}, "seebeck_mass_in_electron_masses": {"300 K": [0.42, 0.42, 0.37, null], "600 K": [0.4, 0.4, 0.41, null], "900 K": [0.42, 0.42, 0.42, null]}, "highest_power_factor_over_relaxation_time_1e10_W_per_m_K2_s": {"300 K": 2.9, "600 K": 7.0, "900 K": 11}, "doping_at_that_power_factor_per_cm3": {"300 K": 3e+19, "600 K": 2e+20, "900 K": 2e+20}, "seebeck_coefficient_at_that_power_factor_microvolt_per_K": {"300 K": -115, "600 K": -83, "900 K": -92}, "with_a_coefficient_of_at_least_100_microvolt_per_K": {"highest_power_factor_over_relaxation_time_1e10_W_per_m_K2_s": {"600 K": 6.6, "900 K": 11}, "doping_at_that_power_factor_per_cm3": {"600 K": 9e+19, "900 K": 2e+20}, "seebeck_coefficient_at_that_power_factor_microvolt_per_K": {"600 K": -100, "900 K": -101}}, "gap_of_these_bands_eV": 0.05}, "ground_state": {"method": "r²SCAN+rVV10", "program": "dft", "energy_above_hull_meV_per_atom": 136, "magnetic_order": "none"}, "notes_on_the_results": {"notes": ["The bands are r²SCAN's, corrected by a fit to HSE06's own levels at 48 k-points. Near the edges the fit misses a point that is left out of it by about 9 meV, on average.", "The bands have a gap of 0.05 eV, against an overlap of 0.41 eV in r²SCAN with spin–orbit coupling. A narrow gap or an overlap can change much with the method, and these results with it.", "Within 0.3 eV of their bottom, the conduction bands have minima at Γ (one valley) and at the zone-boundary point k = (0, 0, 1) (one valley, 0.22 eV higher). Here k is in the reciprocal axes of the conventional cell. Near the valence band's top the fit misses one of HSE06's own levels by 26 meV. Valleys with a barrier of under 15 meV between them count as one.", "If the real crystal has a gap, even HSE06 may leave it too narrow or closed, since the structure was relaxed without one, which can move the bonds that set it.", "The undoped crystal's own electrons and holes change the coefficient by 10 μV/K or more up to 10¹⁹ per cm³ at 300 K, up to 10¹⁹ at 600 K and up to 10²⁰ at 900 K, and the second set's often at heavier doping and lower temperature too. Those values hang on the gap, and on giving electrons and holes the same relaxation time.", "A null Seebeck coefficient at one doping is where the Fermi level would lie over 0.5 eV beyond the gap, which wasn't calculated.", "The values without an axis are for grains of all orientations side by side. It can conduct under 5% as well along c as it does at best, so the coefficient there is of little use, and a few carriers of the other sign can set it.", "The highest power factor is sought among the dopings of 10¹⁷ to 10²¹ per cm³ that give the coefficient the carriers' own sign, and leave the Fermi level within 0.5 eV of the gap. At 600 and 900 K its coefficient is under 100 μV/K in size, so the carriers' own conduction of heat would leave a poor thermoelectric.", "The remaining notes are on the crystal's structure and ground state.", "The ground state's bands, in r²SCAN+rVV10, touch or overlap only slightly, and that functional can close a real gap.", "Spin–orbit coupling takes the ground state's density of states at the Fermi level from 0.10 to 0.14 per eV per atom."]}, "run_times": {"this_property": ["r²SCAN single point, 2 runs (13 atoms): 7 s (49 k-points) and 24 s (324 k-points) on 4 vCPUs (Intel Xeon).", "r²SCAN single point with band energies, 2 runs (13 atoms, 200 k-points): 11 s (bands at 103 k-points) and 16 s (bands at 289 k-points) on 16 vCPUs.", "r²SCAN single point with band energies (13 atoms, 200 k-points, bands at 6 k-points): 23 s on 4 vCPUs (Intel Xeon).", "r²SCAN+SOC single point with band energies, 6 runs (13 atoms, 256 k-points): from 18 s (bands at 6 k-points) to 61 s (bands at 67 k-points) on 16 vCPUs, summing to 3.1 min.", "Gaussian-process model of a hybrid's correction to the bands, 4 runs: 1 to 2 s each on 4 vCPUs (AMD EPYC), summing to 5 s.", "HSE06+SOC single point with band energies, 3 runs (13 atoms, 25 k-points, light settings): from 68 s to 3.1 min (both of those: bands at 12 k-points) on 16 vCPUs, summing to 5.8 min.", "BoltzTraP2, band interpolation and Boltzmann transport (13 atoms, 7 bands, 112 irreducible k-points): 3 s on 4 vCPUs (AMD EPYC).", "BoltzTraP2, band interpolation and search for valleys (13 atoms, 7 bands, 112 irreducible k-points): 3 s on 4 vCPUs (AMD EPYC).", "Together these used 2.5 vCPU-hours."]}}